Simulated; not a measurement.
{"formula": "Sc2O3", "space_group": "Ia-3", "property": "a dopant's or impurity's charge states, levels and formation energy", "of": {"defect": "V on Sc's site", "site": ["Sc", "24d", 0.2859, 0, 0.25]}, "series": ["Guests on Sc's site in Sc2O3 (Ia-3)", "V on Sc's site in different crystals"], "results": {"r²SCAN": {"method": {"name": "r²SCAN supercell at one k-point, searched from several starting structures in PBEsol, corrected for its size, and set against HSE06's band edges, with the energies of the states that are stable or nearly so from a larger supercell of 160 atoms", "program": "VASP 6.6.1 for the supercells and the alignment of the band edges, and our DFT code for the host's permittivities, gap in HSE06 and competing phases, with our own scripts for the search, the relaxations and the size correction", "known_error": "As it's run here, against 45 measured levels of 3d metals on a site (19 in Si or Ge), this method was 0.21 eV off on average, or 17% of the gap (101% at worst), and mostly too high, where guessing mid-gap is 24% off. Any that it didn't find in the gap (8) count as at its edge. That missed our pass mark, since it often mistook the change from one guest to another. As it's run here, 30 levels of 3d metals were 0.19 eV from measured ones on average, or 22% of their mean depth, and mostly too high. Any that it didn't find in the gap (1) count as at its edge. The tests of the method as it's run here weren't blind: the calculation, and our rules for which values count, were refined after results on those cases had been seen, though nothing was fitted to them. With earlier builds and no larger supercell, a blind test passed our mark on 28 levels of Ti to Cu, nearly all in tetrahedral semiconductors, whose depths were 0.18 eV from measured ones on average (21% of the mean depth), though both in gaps of over 3.5 eV were 0.8 eV too high. Formation energies were checked only for 8 interstitial 3d metals in Si, and were 0.43 eV (16%) from measured ones on average, and mostly too low.", "formation_energies": "They are VASP's, all raised by 0.01 eV, which is our DFT code's difference from it on single points at a charge of 0, each with its own elements. That is because VASP's PAW files here are lighter."}, "values": {"host_band_gap_in_HSE06_eV": 5.69, "stable_charges": [2, 1, 0, -1], "further_charges_may_be_stable": true, "transition_levels": [{"charges": "+2/+1", "above_valence_band_eV": 2.11, "below_conduction_band_eV": 3.58}, {"charges": "+1/0", "above_valence_band_eV": 2.81, "below_conduction_band_eV": 2.88}, {"charges": "0/-1", "above_valence_band_eV": 4.42, "below_conduction_band_eV": 1.27}], "formation_energy_with_fermi_level_at_valence_band_top_eV": {"+2": -4.67, "+1": -2.56, "0": 0.26, "-1": 4.68, "-2": 10.42}, "formation_energy_with_fermi_level_in_mid_gap_eV": 0.26, "growth_for_these_energies": {"favours_the_defect": "most", "chemical_potentials_from_elements_at_0_K_eV": {"V": -0.57, "Sc": -3.55}, "in_equilibrium_with": ["solid V₂O₃ from the Materials Project"]}, "unpaired_electrons": {"+2": 0, "+1": 1, "0": 2, "-1": 3}, "capture_of_a_carrier": {"charge_before": 1, "captures": "electron", "zero_phonon_line_eV": 2.88, "relaxation_energy_eV": 1.0, "mean_phonon_energy_meV": 74, "huang_rhys_factor": 13.5, "classical_barrier_to_nonradiative_capture_eV": 0.88, "emission_peak_if_radiative_eV": 1.88, "emission_width_at_300_K_eV": 0.68}}, "bader_charges": {"method": "Bader's partition of r²SCAN's density in our DFT code, on VASP's structures and spins, in units of e. They are usually much smaller than formal charges.", "by_the_cell's_charge": {"+2": {"guest": 2.37, "atom_that_it_replaces": 2.09, "nearest_neighbours": [{"element": "O", "count": 6, "mean_charge": -1.26, "in_the_perfect_crystal": -1.4}]}, "+1": {"guest": 2.19, "atom_that_it_replaces": 2.09, "nearest_neighbours": [{"element": "O", "count": 6, "mean_charge": -1.32, "in_the_perfect_crystal": -1.4}]}, "0": {"guest": 1.93, "atom_that_it_replaces": 2.09, "nearest_neighbours": [{"element": "O", "count": 6, "mean_charge": -1.37, "in_the_perfect_crystal": -1.4}]}, "−1": {"guest": 1.56, "atom_that_it_replaces": 2.09, "nearest_neighbours": [{"element": "O", "count": 6, "mean_charge": -1.39, "in_the_perfect_crystal": -1.4}]}}}, "second_code": {"method": "Our DFT code repeated the stable states in r²SCAN as single points on VASP's structures and spins, with its own PAW files and its own energies of the elements. It then searched each for a lower electronic state, with the spin free and the atoms held. The structures, the band edges, any change in a larger supercell and any hydrogen-like estimate are taken from the first calculation, so those aren't checked.", "levels_above_valence_band": {"(+2/+1)": {"VASP_eV": 2.11, "dft_eV": 2.14, "difference_as_percent_of_the_gap": 0.6}, "(+1/0)": {"VASP_eV": 2.81, "dft_eV": 2.86, "difference_as_percent_of_the_gap": 0.7}, "(0/−1)": {"VASP_eV": 4.42, "dft_eV": 4.42, "difference_as_percent_of_the_gap": -0.1}}, "formation_energy_from_the_elements_in_mid_gap": {"VASP_eV": 3.23, "dft_eV": 3.24, "difference_as_percent": 0.4}, "search_by_charge": {"+2": "It found no state more than 0.05 eV lower.", "+1": "It found no state more than 0.05 eV lower.", "0": "It found no state more than 0.05 eV lower.", "−1": "It found no state more than 0.05 eV lower."}}, "g0w0": {"method": "Our DFT code ran G₀W₀ from r²SCAN, without spin–orbit coupling, on the host's own cell, with a k-mesh of 2×2×2, and on the defect's closed shells, with the supercell's 80 sites and one k-point. A closed shell's quasiparticle gives the level with the atoms held, and our own code corrects that for the cell's size, taking its charge as a point. VASP's energy of the relaxation that follows is added where an electron leaves, and subtracted where one arrives. A level that takes several electrons at once is the mean of its steps. These levels weren't converged in the cell's size or checked against measurements, and a d or f level can depend strongly on the functional from which G₀W₀ starts.", "host's_gap_eV": 6.34, "levels": {"(+2/+1)": {"r²SCAN's_level_as_percent_of_HSE06's_gap": 37, "G₀W₀'s_level_above_its_valence_band_eV": 2.12, "as_percent_of_its_gap": 33, "steps": [{"from_charge": 2, "to_charge": 1, "G₀W₀'s_level_with_the_atoms_held_eV": 2.96, "r²SCAN's_relaxation_energy_eV": 0.77, "change_in_a_larger_supercell_eV": -0.07}]}}}}, "HSE06": {"method": {"name": "HSE06 supercell at one k-point, with the atoms relaxed from where r²SCAN left them after a search in PBEsol, and corrected for its size, with r²SCAN's changes of energy in a larger supercell of 160 atoms", "program": "Our DFT code, after the semilocal runs in VASP 6.6.1, with our own scripts for the search, the relaxations and the size correction", "known_error": "As it's run here, against 45 measured levels of 3d metals on a site (19 in Si or Ge), this method was 0.18 eV off on average, or 16% of the gap (101% at worst), where guessing mid-gap is 24% off. Any that it didn't find in the gap (7) count as at its edge. That missed our pass mark, since it often mistook the change from one guest to another. As it's run here, 30 levels of 3d metals were 0.18 eV from measured ones on average, or 21% of their mean depth. Any that it didn't find in the gap (5) count as at its edge. The tests of the method as it's run here weren't blind: the calculation, and our rules for which values count, were refined after results on those cases had been seen, though nothing was fitted to them."}, "values": {"host_band_gap_eV": 5.71, "stable_charges": [2, 1, 0, -1], "transition_levels": [{"charges": "+2/+1", "above_valence_band_eV": 1.67, "below_conduction_band_eV": 4.05}, {"charges": "+1/0", "above_valence_band_eV": 2.61, "below_conduction_band_eV": 3.11}, {"charges": "0/-1", "above_valence_band_eV": 4.49, "below_conduction_band_eV": 1.22}], "capture_of_a_carrier": {"charge_before": 1, "captures": "electron", "zero_phonon_line_eV": 3.11, "relaxation_energy_eV": 1.21, "mean_phonon_energy_meV": 79, "huang_rhys_factor": 15.4, "classical_barrier_to_nonradiative_capture_eV": 0.75, "emission_peak_if_radiative_eV": 1.9, "emission_width_at_300_K_eV": 0.76}}}, "DD-RSH-CAM": {"method": {"name": "DD-RSH-CAM supercell at one k-point, with the atoms relaxed from where r²SCAN left them after a search in PBEsol, and corrected for its size, with r²SCAN's changes of energy in a larger supercell of 160 atoms", "program": "Our DFT code, after the semilocal runs in VASP 6.6.1, with our own scripts for the search, the relaxations and the size correction", "known_error": "As it's run here, against 42 measured levels of 3d metals on a site (19 in Si or Ge), this method was 0.23 eV off on average, or 19% of the gap (89% at worst), where guessing mid-gap is 24% off. Any that it didn't find in the gap (7) count as at its edge. That missed our pass mark, since it often mistook the change from one guest to another. It gave no value for 3 more. As it's run here, 27 levels of 3d metals were 0.44 eV from measured ones on average, or 51% of their mean depth. We count that as a miss. Any that it didn't find in the gap (7) count as at its edge. It gave no value for 3 more, which may be the harder ones. The tests of the method as it's run here weren't blind: the calculation, and our rules for which values count, were refined after results on those cases had been seen, though nothing was fitted to them."}, "values": {"host_band_gap_eV": 7.28, "stable_charges": null, "transition_levels": [{"charges": "+2/+1", "above_valence_band_eV": 1.78, "below_conduction_band_eV": 5.5}, {"charges": "+1/0", "above_valence_band_eV": 2.84, "below_conduction_band_eV": 4.44}, {"charges": "0/-1", "above_valence_band_eV": 5.31, "below_conduction_band_eV": 1.97}, {"charges": "-1/-2", "above_valence_band_eV": 7.08, "below_conduction_band_eV": 0.19}, {"charges": "-2/-4", "above_valence_band_eV": null, "below_conduction_band_eV": null}], "capture_of_a_carrier": {"charge_before": 1, "captures": "electron", "zero_phonon_line_eV": 4.44, "relaxation_energy_eV": 1.43, "mean_phonon_energy_meV": 81, "huang_rhys_factor": 17.6, "classical_barrier_to_nonradiative_capture_eV": 1.59, "emission_peak_if_radiative_eV": 3.01, "emission_width_at_300_K_eV": 0.84}}}}, "agreement": "The functionals r²SCAN and HSE06 agree that this defect can turn positive (a donor level) or negative (an acceptor level), and that it is stable at a charge of +2, +1, 0 and −1. A level counts here however deep it is, and needn't dope the crystal. Further charges may be stable in r²SCAN. The defect has no settled list of charges in DD-RSH-CAM. Of the levels that can be compared, (+2/+1) differs most: r²SCAN, HSE06 and DD-RSH-CAM put it 37%, 29% and 24% of the way up their gaps, and differ by 13% of the gap. Levels that aren't settled in DD-RSH-CAM are left out of this comparison, and may differ more. These results aren't independent: the hybrids start from r²SCAN's structures and spins, or from each other's, and try no other charge, and r²SCAN takes HSE06's band edges.", "formation_energy_from_the_elements_in_mid_gap": {"about": "The guest comes from its element at 0 K, and any atom that it replaces returns to its own, so no compound limits their chemical potentials. The Fermi level is in the middle of HSE06's gap, and each method has its own lowest charge there. The elements have r²SCAN's structures and magnetic orders in each method, but for weak moments and moves worth under 0.05 eV, and any change that r²SCAN found in a larger supercell is added in each. Unless it's noted otherwise, the r²SCAN and rev-vdW-DF2 values are VASP's, shifted by our DFT code's difference from it on single points in r²SCAN. The HSE06 value comes from the same code and supercells as its levels, with no dispersion forces. The rev-vdW-DF2 value comes from single points in VASP on r²SCAN's structures and spins, at each charge within 0.5 eV of the lowest in r²SCAN. HSE06's and rev-vdW-DF2's formation energies haven't been checked against measurements. The charge in mid-gap is 0 in r²SCAN, 0 in HSE06, +1 in rev-vdW-DF2. HSE06's value rests on elemental Sc and V, and a hybrid is poorly suited to a metal with partly filled d bands.", "r²SCAN": {"program": "VASP, shifted towards our DFT code", "charge": 0, "energy_eV": 3.24}, "HSE06": {"program": "our DFT code", "charge": 0, "energy_eV": 2.56, "by_charge_with_fermi_level_at_valence_band_top_eV": {"+2": -1.71, "+1": -0.04, "0": 2.56, "−1": 7.06}}, "rev-vdW-DF2": {"program": "VASP, shifted towards our DFT code", "charge": 1, "energy_eV": 3.6}, "agreement": {"on_the_sign": "they agree", "spread_eV": 1.04, "spread_as_percent_of_the_mean_size": 33}}, "explaining_quantities": {"about": "These are for the first supercell, and the charges that came out stable, except those whose energy is only an estimate. Each functional relaxes from the last one's structure, and stops once it's predicted to gain under 8 meV more (16 in r²SCAN, after its first step), so distances may be a few hundredths of an Å off its own minimum, or still the last one's. One k-point can split bonds that should be equal, by as much as 6% for a soft centre in a narrow gap, and so a splitting of that size doesn't show a real distortion. A guest's move off its site may be false too. Orbitals are Kohn–Sham ones at the supercell's one k-point, which misses the band edges, and count from that functional's own valence-band top with no correction for the cell's charge, so they aren't transition levels. The nearest atoms needn't all be bonded.", "host_band_edges_on_r²SCAN's_structure_with_the_mean_potentials_aligned": {"r²SCAN": {"valence_band_top_eV": 0.0, "conduction_band_bottom_eV": 4.45}, "HSE06": {"valence_band_top_eV": -0.68, "conduction_band_bottom_eV": 5.02}}, "host_static_permittivity_in_r²SCAN_principal_values": [15.6, 15.6, 15.6], "r²SCAN": {"moments_and_shares": "within VASP's atomic spheres", "nearest_atoms_of_the_replaced_atom_Å": {"O": [2.08, 2.08, 2.12, 2.12, 2.16, 2.16]}, "by_charge": {"+2": {"no_atom_moved_in_this_functional": true, "nearest_atoms_Å": {"O": [1.85, 1.85, 1.86, 1.86, 2.08, 2.08]}, "guest_off_its_site_Å": 0.02, "largest_move_of_a_host_atom_Å": 0.28, "the_cell's_moment_μB": 0, "highest_filled_orbital": {"eV": -0.08, "percent_on_the_guest": 0}, "lowest_empty_orbital": {"eV": 2.02, "percent_on_the_guest": 81}}, "+1": {"nearest_atoms_Å": {"O": [1.9, 1.9, 1.93, 1.93, 2.14, 2.14]}, "guest_off_its_site_Å": 0.02, "largest_move_of_a_host_atom_Å": 0.24, "the_cell's_moment_μB": 1, "moment_on_the_guest_μB": 0.97, "highest_filled_orbital": {"eV": 1.59, "percent_on_the_guest": 79}, "lowest_empty_orbital": {"eV": 2.4, "percent_on_the_guest": 83}}, "0": {"no_atom_moved_in_this_functional": true, "nearest_atoms_Å": {"O": [2.01, 2.01, 2.04, 2.04, 2.15, 2.15]}, "guest_off_its_site_Å": 0.01, "largest_move_of_a_host_atom_Å": 0.09, "the_cell's_moment_μB": 2, "moment_on_the_guest_μB": 1.81, "highest_filled_orbital": {"eV": 2.27, "percent_on_the_guest": 83}, "lowest_empty_orbital": {"eV": 3.72, "percent_on_the_guest": 82}}, "-1": {"nearest_atoms_Å": {"O": [2.11, 2.12, 2.17, 2.17, 2.17, 2.18]}, "guest_off_its_site_Å": 0.02, "largest_move_of_a_host_atom_Å": 0.07, "the_cell's_moment_μB": 3, "moment_on_the_guest_μB": 2.49, "highest_filled_orbital": {"eV": 3.65, "percent_on_the_guest": 83}, "lowest_empty_orbital": {"eV": 4.71, "percent_on_the_guest": 1}}}}, "HSE06": {"moments_and_shares": "Hirshfeld's and Voronoi's, in our DFT code", "nearest_atoms_of_the_replaced_atom_Å": {"O": [2.08, 2.08, 2.12, 2.12, 2.16, 2.16]}, "by_charge": {"+2": {"nearest_atoms_Å": {"O": [1.82, 1.82, 1.83, 1.83, 2.07, 2.07]}, "guest_off_its_site_Å": 0.02, "largest_move_of_a_host_atom_Å": 0.31, "the_cell's_moment_μB": 0, "highest_filled_orbital": {"eV": -0.08, "percent_on_the_guest": 0}, "lowest_empty_orbital": {"eV": 3.44, "percent_on_the_guest": 73}}, "+1": {"nearest_atoms_Å": {"O": [1.89, 1.89, 1.92, 1.92, 2.13, 2.13]}, "guest_off_its_site_Å": 0.02, "largest_move_of_a_host_atom_Å": 0.25, "the_cell's_moment_μB": 1, "moment_on_the_guest_μB": 0.94, "highest_filled_orbital": {"eV": 0.87, "percent_on_the_guest": 62}, "lowest_empty_orbital": {"eV": 4.04, "percent_on_the_guest": 76}}, "0": {"nearest_atoms_Å": {"O": [2.01, 2.01, 2.05, 2.05, 2.14, 2.15]}, "guest_off_its_site_Å": 0.02, "largest_move_of_a_host_atom_Å": 0.08, "the_cell's_moment_μB": 2, "moment_on_the_guest_μB": 1.8, "highest_filled_orbital": {"eV": 1.62, "percent_on_the_guest": 72}, "lowest_empty_orbital": {"eV": 5.33, "percent_on_the_guest": 68}}, "-1": {"nearest_atoms_Å": {"O": [2.14, 2.14, 2.18, 2.18, 2.2, 2.21]}, "guest_off_its_site_Å": 0.02, "largest_move_of_a_host_atom_Å": 0.1, "the_cell's_moment_μB": 3, "moment_on_the_guest_μB": 2.59, "highest_filled_orbital": {"eV": 3.48, "percent_on_the_guest": 79}, "lowest_empty_orbital": {"eV": 5.99, "percent_on_the_guest": 1}}}}, "DD-RSH-CAM": {"moments_and_shares": "Hirshfeld's and Voronoi's, in our DFT code", "nearest_atoms_of_the_replaced_atom_Å": {"O": [2.08, 2.08, 2.12, 2.12, 2.15, 2.15]}, "by_charge": {"+2": {"is_settled": false, "nearest_atoms_Å": {"O": [1.82, 1.82, 1.82, 1.82, 2.07, 2.07]}, "guest_off_its_site_Å": 0.02, "largest_move_of_a_host_atom_Å": 0.32, "the_cell's_moment_μB": 0, "highest_filled_orbital": {"eV": -0.08, "percent_on_the_guest": 0}, "lowest_empty_orbital": {"eV": 4.93, "percent_on_the_guest": 74}}, "+1": {"is_settled": false, "nearest_atoms_Å": {"O": [1.88, 1.88, 1.92, 1.92, 2.11, 2.11]}, "guest_off_its_site_Å": 0.01, "largest_move_of_a_host_atom_Å": 0.26, "the_cell's_moment_μB": 1, "moment_on_the_guest_μB": 0.96, "highest_filled_orbital": {"eV": 0.06, "percent_on_the_guest": 27}, "lowest_empty_orbital": {"eV": 5.74, "percent_on_the_guest": 76}}, "0": {"is_settled": false, "nearest_atoms_Å": {"O": [2.02, 2.02, 2.05, 2.05, 2.13, 2.13]}, "guest_off_its_site_Å": 0.01, "largest_move_of_a_host_atom_Å": 0.07, "the_cell's_moment_μB": 2, "moment_on_the_guest_μB": 1.83, "highest_filled_orbital": {"eV": 0.64, "percent_on_the_guest": 57}, "lowest_empty_orbital": {"eV": 7.13, "percent_on_the_guest": 58}}, "-1": {"is_settled": false, "nearest_atoms_Å": {"O": [2.15, 2.15, 2.19, 2.19, 2.22, 2.23]}, "guest_off_its_site_Å": 0.01, "largest_move_of_a_host_atom_Å": 0.11, "the_cell's_moment_μB": 3, "moment_on_the_guest_μB": 2.66, "highest_filled_orbital": {"eV": 3.05, "percent_on_the_guest": 80}, "lowest_empty_orbital": {"eV": 7.56, "percent_on_the_guest": 1}}, "-2": {"is_settled": false, "nearest_atoms_Å": {"O": [2.07, 2.1, 2.14, 2.18, 2.25, 2.54]}, "guest_off_its_site_Å": 0.25, "largest_move_of_a_host_atom_Å": 0.21, "the_cell's_moment_μB": 2, "moment_on_the_guest_μB": 2.5, "highest_filled_orbital": {"eV": 5.24, "percent_on_the_guest": 10}, "lowest_empty_orbital": {"eV": 7.6, "percent_on_the_guest": 0}}, "-4": {"is_settled": false, "nearest_atoms_Å": {"O": [2.03, 2.12, 2.12, 2.2, 2.55], "Sc": [2.99]}, "guest_off_its_site_Å": 0.59, "largest_move_of_a_host_atom_Å": 0.36, "the_cell's_moment_μB": 2, "moment_on_the_guest_μB": 2.61, "highest_filled_orbital": {"eV": 5.4, "percent_on_the_guest": 6}, "lowest_empty_orbital": {"eV": 7.47, "percent_on_the_guest": 4}}}}}, "structure": {"host": {"relaxed_in": "r²SCAN", "relaxed_by": "our DFT code", "cell": {"a": 9.834}, "sites": [["Sc", "8a", 0, 0, 0], ["Sc", "24d", 0.2859, 0, 0.25], ["O", "48e", 0.0955, 0.1415, 0.6312]], "starting_structure": "a measured one from the Crystallography Open Database"}, "defect_in_r²SCAN": {"supercell_vectors_Å": [[0.0, 0.0, -9.834], [0.0, 9.834, 0.0], [9.834, 0.0, 0.0]], "the_16_nearest_atoms_from_the_guest_by_charge_Å": {"+2": [["O", 0.58, 1.16, -1.32], ["O", 0.57, -1.16, 1.33], ["O", -1.37, -0.82, -0.95], ["O", -1.37, 0.82, 0.96], ["O", 1.15, -1.32, -1.12], ["O", 1.15, 1.32, 1.12], ["Sc", -0.31, -2.1, -2.46], ["Sc", -0.31, 2.1, 2.47], ["Sc", 2.17, -0.02, -2.46], ["Sc", 2.14, -2.46, 0.33], ["Sc", 2.14, 2.47, -0.32], ["Sc", 2.16, 0.02, 2.47], ["O", 3.4, 0.95, -1.06], ["O", 3.4, -0.94, 1.07], ["Sc", -2.79, 0.04, -2.47], ["Sc", -2.79, -0.04, 2.48]], "+1": [["O", 0.58, -1.19, 1.36], ["O", 0.58, 1.18, -1.36], ["O", -1.4, 0.88, 1.0], ["O", -1.4, -0.88, -1.0], ["O", 1.19, 1.35, 1.16], ["O", 1.19, -1.35, -1.16], ["Sc", -0.32, 2.1, 2.45], ["Sc", 2.13, 0.02, 2.45], ["Sc", -0.32, -2.1, -2.46], ["Sc", 2.13, -0.02, -2.45], ["Sc", 2.12, -2.45, 0.32], ["Sc", 2.12, 2.45, -0.32], ["O", 3.39, -0.95, 1.06], ["O", 3.39, 0.94, -1.07], ["Sc", -2.78, -0.03, 2.46], ["Sc", -2.78, 0.03, -2.46]], "0": [["O", -1.47, -0.9, -1.03], ["O", -1.47, 0.91, 1.03], ["O", 0.66, -1.25, 1.46], ["O", 0.66, 1.25, -1.46], ["O", 1.17, -1.38, -1.16], ["O", 1.17, 1.38, 1.16], ["Sc", 2.1, 0.0, -2.43], ["Sc", 2.1, 0.0, 2.44], ["Sc", -0.34, -2.09, -2.44], ["Sc", -0.34, 2.09, 2.44], ["Sc", 2.1, -2.44, 0.34], ["Sc", 2.1, 2.44, -0.34], ["O", 3.4, -0.94, 1.06], ["O", 3.4, 0.94, -1.06], ["Sc", -2.79, 0.01, -2.45], ["Sc", -2.79, -0.01, 2.45]], "-1": [["O", -1.55, 0.95, 1.09], ["O", -1.55, -0.95, -1.08], ["O", 1.17, 1.4, 1.18], ["O", 1.17, -1.4, -1.17], ["O", 0.7, 1.32, -1.58], ["O", 0.7, -1.32, 1.59], ["Sc", 2.06, 0.0, -2.43], ["Sc", 2.06, -0.01, 2.43], ["Sc", 2.06, 2.43, -0.35], ["Sc", 2.05, -2.44, 0.36], ["Sc", -0.37, 2.08, 2.43], ["Sc", -0.37, -2.09, -2.43], ["O", 3.37, 0.94, -1.06], ["O", 3.37, -0.94, 1.07], ["Sc", -2.81, 0.0, -2.44], ["Sc", -2.81, -0.01, 2.44]]}}}, "notes": {"on all the methods": ["Charges from +2 to −4 were calculated, in a supercell of 80 atoms whose images lie 9.8 Å apart. There, at one mean-value k-point, away from Γ, VASP relaxed 92 defect structures with PBEsol, and then, with r²SCAN, the best at each charge that the defect held. A relaxation stops, often at its first step in the second functional, once it is predicted to gain under 4 meV more in the first or 8 meV in the second (16 after its first step), and that gain is counted. One that runs out of steps may have up to 50 meV left. The size correction (after Kumagai and Oba) uses a static permittivity of 15.6. Of the structures in PBEsol, 16 began from random distortions on the reported site, at charges of +2, +1, 0 and −1. Where PBEsol left other forms near the best there, the lowest few were relaxed in r²SCAN too. Last, three in PBEsol began from the best structure of a nearby charge. That stage found no clearly lower state that is counted. Afterwards the best structure on the reported site was relaxed again in r²SCAN with another net moment: 2 μB at −2. Such starting structures were picked by the spins that a hybrid or a second code had found in a first pass, by close d orbitals, or by the next charge's new spin. That gave a lower state, in the first supercell by 1.44 eV at −2 (from 0 to 2 μB). Each of two sites of Sc had its own search through the charges. The numbers here are for the site Sc2, on which the defect costs least in r²SCAN, to within 0.05 eV, at a charge of 0.", "The levels on the other site are only for information, and are from r²SCAN's energies in the first supercell, counted from HSE06's valence-band top. On Sc1 it costs 0.04 eV less in mid-gap, and has (+2/+1) at 1.92 eV; (+1/0) at 2.89 eV; (0/−1) at 4.13 eV.", "Only the nearest neighbours are listed, so longer bonds may be left out.", "An element's sites are numbered in the order in which the structure lists them.", "Every value leaves out spin–orbit coupling, which in r²SCAN hardly changes the host's gap.", "The host was relaxed with its symmetry kept. On a coarser k-mesh that both codes took, VASP's gap with the supercell's PAW files differs from our DFT code's in HSE06 by −0.010 eV (−0.2%), and in DD-RSH-CAM by +0.015 eV (+0.2%).", "DD-RSH-CAM's share of exact exchange comes from the electronic permittivity in r²SCAN, and wasn't made self-consistent. Fitted to the screening in the random-phase approximation on r²SCAN's bands, its inverse range is 1.45 Å⁻¹.", "The search can still miss a lower structure. In 91 settled defects of a random sample, twelve further random starting structures at each charge that they held lowered the least energy at some Fermi level by over 0.1 eV in 11, in r²SCAN's first supercell. The median of those falls was 0.4 eV (17% of the gap), and the largest 1.9 eV. Counting unstable charges too, 27 of 424 states fell by over 0.1 eV. This record's values include no such further random structures.", "To scale any error here, 0.1 eV is 1.8% of this crystal's gap in HSE06. The tests and other runs of ours that the methods' notes cite mostly used earlier builds of the programs."], "on r²SCAN": ["Aligned by the mean electrostatic potential, HSE06's valence-band top lies 0.68 eV below r²SCAN's, and its conduction-band bottom 0.57 eV above r²SCAN's, whose gap is 4.45 eV with the supercell's settings. Unless it is said below, a deep level stays put while those edges move, so its depth changes by that edge's shift.", "With r²SCAN, VASP also relaxed the states that are stable or nearly so in a larger supercell, of 160 atoms whose images lie 13.9 Å apart, and corrected them likewise. That changed their energies by +0.06 eV at +2, −0.01 eV at +1, 0.00 eV at 0, +0.03 eV at −1 and +0.04 eV at −2. The results include those changes, while the structures and the relaxation that follows a capture are the first cell's. Any other charge takes the change of the nearest one that was repeated. Counting from the valence-band top, the first cell alone gave (+2/+1) at 2.18 eV; (+1/0) at 2.80 eV; (0/−1) at 4.40 eV.", "At a charge of +2, it has 6 O at 1.85 to 2.08 Å, where Sc had 6 O at 2.08 to 2.16 Å. At a charge of +1, with one unpaired electron and 92% of the atoms' spin on one V, it has 6 O at 1.90 to 2.14 Å, where Sc had 6 O at 2.08 to 2.16 Å. At a charge of 0, with two unpaired electrons and 97% of the atoms' spin on one V, it has 6 O at 2.01 to 2.15 Å, where Sc had 6 O at 2.08 to 2.16 Å. At a charge of −1, with three unpaired electrons and 93% of the atoms' spin on one V, it has 6 O at 2.11 to 2.18 Å, where Sc had 6 O at 2.08 to 2.16 Å.", "At a charge of +1 the defect can capture an electron from the conduction-band bottom, which frees 2.88 eV. The atoms then move, by 1.2 amu^½ Å in mass-weighted distance, and give 1.00 eV to phonons, so the emission peaks at 1.88 eV. Of that relaxation, 0.32 eV is the correction for the cell's size, mostly for the ions' polarisation beyond it. The motion and its forces are only those within the cell. By the forces that set off that motion, the phonons' mean energy is 74 meV, and so the Huang–Rhys factor is 14. That makes the band 0.64 eV wide at half its height in the cold, and 0.68 eV at 300 K. The two states' parabolas cross 0.88 eV up, which is the classical barrier to capture without light. Any error in HSE06's gap passes into these energies. Stiff modes rule the phonons' mean energy, so the Huang–Rhys factor is a lower bound. This isn't the light of a transition within V's own d or f shells, which wasn't calculated. In our tests of an earlier version of this method in GaN, emission peaks were 0.15 to 0.9 eV too low, or 4 to 26% of its gap.", "Where V has a partly filled d or f shell, its levels are less sure, since r²SCAN misplaces such a shell. At a charge of −4 a state with four unpaired electrons lay lowest in PBEsol, but had some of its charge in a band. So the one that was kept, with two unpaired electrons, may be an excited state, and that charge more stable than it seems.", "These numbers aren't settled, and are only for information. With the Fermi level at the valence-band top, the formation energy came out at 22.33 eV at a charge of −4.", "O₂ is taken as no richer than at 1000 K and 1 bar, and all else is at 0 K. With the Fermi level less than 2.56 eV above the valence-band top, or less than 1.01 eV below the conduction-band bottom, its energy is below zero, so it would form until it had pushed the Fermi level back.", "HSE06 often makes so wide a gap too narrow, by a few tenths of an eV or, in the widest, by over 2 eV, so levels may lie further from one edge or both than is given, and one just inside the true gap may be missed. The edges' error also passes into the formation energies of charged states, and of those with a shallow or localised carrier.", "The chemical potentials rest on energies at 0 K in r²SCAN, by our DFT code, of the elements, the host and any competing phases, each relaxed within its symmetry and searched for lower magnetic states in small cells. Those phases were picked from lists of known and predicted crystals by earlier calculations and learned potentials' estimates, so one may have been missed. Unmeasured cells that seem to be only the host with a little of the guest weren't counted.", "The formation energy depends only on the difference between the two chemical potentials, and other pairs may give the same."], "on HSE06": ["Our DFT code then relaxed the perfect cell and eight of the defect's structures in HSE06, on the same lattice. The perfect cell's atoms moved by up to 0.01 Å, which gained 0.01 eV, and the defect's structures were given the same moves beforehand. The valence-band top and the gap of 5.71 eV are HSE06's by our DFT code for the crystal's own cell, whose atoms were relaxed likewise, but on a k-mesh and with its symmetry kept. That widened the gap by 0.02 eV.", "At each structure's end our DFT code searched for a lower electronic state, with the net spin free. The atoms were held in that search, so it can miss a state that is lower only once they have moved. For the states that count it found none more than 0.03 eV lower.", "With r²SCAN, VASP also relaxed the states that are stable or nearly so in a larger supercell, of 160 atoms whose images lie 13.9 Å apart, and corrected them likewise. That changed their energies by +0.06 eV at +2, −0.01 eV at +1, 0.00 eV at 0, +0.03 eV at −1 and +0.04 eV at −2. HSE06 wasn't run in that cell, and its energies at those charges are given the same changes. Any other charge takes the change of the nearest one that was repeated.", "As the Fermi level rises through the gap, the defect's charge goes from +2 to +1, then 0, then −1. (+2/+1) lies 1.67 eV above the valence-band top and 4.05 eV below the conduction-band bottom. (+1/0) lies 2.61 eV above the valence-band top and 3.11 eV below the conduction-band bottom. (0/−1) lies 4.49 eV above the valence-band top and 1.22 eV below the conduction-band bottom.", "Counting from the valence-band top, the study from r²SCAN's energies, in HSE06's gap of 5.69 eV on r²SCAN's structure, has (+2/+1) at 2.11 eV; (+1/0) at 2.81 eV; (0/−1) at 4.42 eV.", "At a charge of +2, it has 6 O at 1.82 to 2.07 Å, where Sc had 6 O at 2.08 to 2.15 Å. At a charge of +1, with one unpaired electron and 89% of the atoms' spin on one V, it has 6 O at 1.89 to 2.13 Å, where Sc had 6 O at 2.08 to 2.15 Å. At a charge of 0, with two unpaired electrons and 90% of the atoms' spin on one V, it has 6 O at 2.01 to 2.15 Å, where Sc had 6 O at 2.08 to 2.15 Å. At a charge of −1, with three unpaired electrons and 87% of the atoms' spin on one V, it has 6 O at 2.14 to 2.21 Å, where Sc had 6 O at 2.08 to 2.15 Å.", "The defect's own relaxation in HSE06 gained 0.05 eV at +2, 0.02 eV at +1, 0.01 eV at 0, 0.02 eV at −1, 0.03 eV at −2 and 0.06 eV at −4.", "At a charge of +1 the defect can capture an electron from the conduction-band bottom, which frees 3.11 eV. The atoms then move, by 1.3 amu^½ Å in mass-weighted distance, and give 1.21 eV to phonons, so the emission peaks at 1.90 eV. Of that relaxation, 0.33 eV is the correction for the cell's size, mostly for the ions' polarisation beyond it. The motion and its forces are only those within the cell. By the forces that set off that motion, the phonons' mean energy is 79 meV, and so the Huang–Rhys factor is 15. That makes the band 0.73 eV wide at half its height in the cold, and 0.76 eV at 300 K. The two states' parabolas cross 0.75 eV up, which is the classical barrier to capture without light. Any error in HSE06's gap passes into these energies. Stiff modes rule the phonons' mean energy, so the Huang–Rhys factor is a lower bound. This isn't the light of a transition within V's own d or f shells, which wasn't calculated. This hybrid's light, as it's calculated here, wasn't checked against measurement.", "Where V has a partly filled d or f shell, its levels are less sure, since its starting structures and spins come from semilocal functionals, and a hybrid too can misplace such a shell.", "HSE06 often makes so wide a gap too narrow, by a few tenths of an eV or, in the widest, by over 2 eV, so levels may lie further from one edge or both than is given, and one just inside the true gap may be missed."], "on DD-RSH-CAM": ["Our DFT code then relaxed the perfect cell and eight of the defect's structures in DD-RSH-CAM, on the same lattice. The perfect cell's atoms moved by up to 0.01 Å, which gained 0.05 eV, and the defect's structures were given the same moves beforehand. The valence-band top and the gap of 7.28 eV are DD-RSH-CAM's by our DFT code for the crystal's own cell, whose atoms were relaxed likewise, but on a k-mesh and with its symmetry kept. That widened the gap by 0.05 eV. DD-RSH-CAM's share of exact exchange falls from 100% at short range to 24% at long range, which is the inverse of the crystal's electronic permittivity, and is half way between at 0.3 Å.", "At each structure's end our DFT code searched for a lower electronic state, with the net spin free. The atoms were held in that search, so it can miss a state that is lower only once they have moved. For the states that count it found none more than 0.03 eV lower.", "With r²SCAN, VASP also relaxed the states that are stable or nearly so in a larger supercell, of 160 atoms whose images lie 13.9 Å apart, and corrected them likewise. That changed their energies by +0.06 eV at +2, −0.01 eV at +1, 0.00 eV at 0, +0.03 eV at −1 and +0.04 eV at −2. DD-RSH-CAM wasn't run in that cell, and its energies at those charges are given the same changes. Any other charge takes the change of the nearest one that was repeated.", "As the Fermi level rises through the gap, the defect's charge seems to go from +2 to +1, then 0, then −1, then −2, then −4. (+2/+1) lies 1.78 eV above the valence-band top and 5.50 eV below the conduction-band bottom. (+1/0) lies 2.84 eV above the valence-band top and 4.44 eV below the conduction-band bottom. (0/−1) lies 5.31 eV above the valence-band top and 1.97 eV below the conduction-band bottom. (−1/−2) lies 7.08 eV above the valence-band top and 0.19 eV below the conduction-band bottom. (−2/−4) isn't settled: at a charge of −3, a further hole may well be held like the one before it, but this method can't show by how much. Whatever that state's energy, the charges −2 and −4 cross 7.22 eV above the valence-band top and 0.06 eV below the conduction-band bottom. The charge of −2 may not be stable at all, since the state at a charge of −3 may lie lower.", "Counting from the valence-band top, the study from r²SCAN's energies, in HSE06's gap of 5.7 eV, has (+2/+1) at 2.11 eV; (+1/0) at 2.81 eV; (0/−1) at 4.42 eV. That puts (+2/+1) 3.58 eV, (+1/0) 2.88 eV and (0/−1) 1.27 eV below HSE06's conduction-band bottom.", "At a charge of +2, it has 6 O at 1.82 to 2.07 Å, where Sc had 6 O at 2.08 to 2.15 Å. At a charge of +1, with one unpaired electron and 89% of the atoms' spin on one V, it has 6 O at 1.88 to 2.11 Å, where Sc had 6 O at 2.08 to 2.15 Å. At a charge of 0, with two unpaired electrons and 92% of the atoms' spin on one V, it has 6 O at 2.02 to 2.13 Å, where Sc had 6 O at 2.08 to 2.15 Å. At a charge of −1, with three unpaired electrons and 89% of the atoms' spin on one V, it has 6 O at 2.15 to 2.23 Å, where Sc had 6 O at 2.08 to 2.15 Å. At a charge of −2, with two unpaired electrons and 76% of the atoms' spin on one V, it has 5 O at 2.07 to 2.25 Å, where Sc had 6 O at 2.08 to 2.15 Å (of which 1 O is now 2.54 Å away).", "The defect's own relaxation in DD-RSH-CAM gained 0.12 eV at +2, 0.04 eV at +1, 0.01 eV at 0, 0.05 eV at −1, 0.12 eV at −2 and 0.18 eV at −4.", "At a charge of +1 the defect can capture an electron from the conduction-band bottom, which frees 4.44 eV. The atoms then move, by 1.4 amu^½ Å in mass-weighted distance, and give 1.43 eV to phonons, so the emission peaks at 3.01 eV. Of that relaxation, 0.35 eV is the correction for the cell's size, mostly for the ions' polarisation beyond it. The motion and its forces are only those within the cell. By the forces that set off that motion, the phonons' mean energy is 81 meV, and so the Huang–Rhys factor is 18. That makes the band 0.80 eV wide at half its height in the cold, and 0.84 eV at 300 K. The two states' parabolas cross 1.6 eV up, which is the classical barrier to capture without light. Any error in DD-RSH-CAM's gap passes into these energies. Stiff modes rule the phonons' mean energy, so the Huang–Rhys factor is a lower bound. This isn't the light of a transition within V's own d or f shells, which wasn't calculated. This hybrid's light, as it's calculated here, wasn't checked against measurement.", "Where V has a partly filled d or f shell, its levels are less sure, since its starting structures and spins come from semilocal functionals, and a hybrid too can misplace such a shell. That near the conduction-band bottom, and at so high a charge, (−1/−2) may not lie in the gap at all, given the error of the correction for the cell's size.", "In our tests on oxides of Zn, Cd or main-group metals, DD-RSH-CAM's gap was usually wider than the measured one, in nine of them by 0.7 eV on average. So this gap may be too wide, and levels may lie nearer one edge or both than is given."]}, "run_times": ["HSE06 single point, with a search for lower states, in our DFT code (80 atoms): 18 s on one H200.", "HSE06 relaxation, with a search for lower states, in our DFT code (80 atoms): 15 s on one H200.", "HSE06 band edges of the host in our DFT code (40 atoms): 44 s on 16 vCPUs (AMD EPYC).", "HSE06 relaxation of the host's own cell in our DFT code (40 atoms): 368 s on 8 vCPUs (Intel Xeon).", "HSE06 band edges of the host in our DFT code (40 atoms): 79 s on 8 vCPUs (AMD EPYC).", "HSE06 relaxation, with a search for lower states, in our DFT code, 8 runs (80 atoms): 859 to 4,163 s each on 8 vCPUs (AMD EPYC, Intel Xeon).", "DD-RSH-CAM single point, with a search for lower states, in our DFT code, 2 runs (80 atoms): 509 to 2,204 s each on 8 vCPUs (AMD EPYC, Intel Xeon).", "DD-RSH-CAM relaxation, with a search for lower states, in our DFT code, 9 runs (80 atoms): 453 to 10,144 s each on 8 vCPUs (AMD EPYC, Intel Xeon).", "DD-RSH-CAM band edges of the host in our DFT code, 2 runs (40 atoms): 67 to 193 s each on 16 vCPUs (AMD EPYC, Intel Xeon).", "DD-RSH-CAM relaxation of the host's own cell in our DFT code (40 atoms): 847 s on 8 vCPUs (Intel Xeon).", "HSE06 single point, with a search for lower states, in our DFT code (80 atoms): 559 s on 8 vCPUs (Intel Xeon).", "HSE06 single point of a reference in our DFT code, 2 runs (1 to 2 atoms): 21 to 34 s each on 8 vCPUs (AMD EPYC).", "r²SCAN single point, with a search for lower states, in our DFT code, 5 runs (80 atoms): 41 to 202 s each on 8 vCPUs (AMD EPYC, Intel Xeon).", "r²SCAN single point of a reference in our DFT code, 2 runs (1 to 2 atoms): 3 to 11 s each on 8 vCPUs (AMD EPYC).", "G₀W₀ of the host in our DFT code (40 atoms): 17 s on 16 vCPUs (AMD EPYC).", "G₀W₀ of a doped supercell in our DFT code (80 atoms): 217 s on 16 vCPUs (Intel Xeon)."]}